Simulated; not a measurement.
{"film": "amorphous In–Ga–Zn oxide (In:Ga:Zn = 3:1:2)", "defect": "one added H", "method": "Plane-wave PAW DFT in VASP 6.6.1, with the potentials In_d, Ga_d_GW, Zn, O and H, at 450 eV, in a periodic amorphous cell of about 72 metal atoms, made self-consistent at the one k-point (¼, ¼, ¼). Each run begins with a rough one in PBEsol, which in a charged cell gives a BRMIX warning, as it starts from neutral atoms. Every run is a single point at a structure that r²SCAN relaxed in our DFT code, in a cell that a learned potential had quenched. A defect's structure is a minimum from a search about one site. It needn't be the lowest there, nor its charge the stable one. The cell has one defect for about 100 O, and a uniform background cancels any charge. Its O are matched to the perfect film's by the least movement, which also names any vacant site, and a distance from the defect is from the nearest of that site and its H. r²SCAN and LAK are meta-GGAs, and HSE06 is a screened hybrid. A quadrupole coupling, as NMR sees it, is C_Q = eQV_zz/h, where V_zz is the largest principal value in size of the electric field gradient at the nucleus, with the atoms at rest and no spin. η is that tensor's asymmetry, from 0 to 1, and near 1 the sign of C_Q means little. Q is 2.85783 for ²H, −25.58 for ¹⁷O, 772 for ¹¹⁵In, 107 for ⁷¹Ga and 122 for ⁶⁷Zn, in mb (Pyykkö, Mol. Phys. 116, 1328, 2018), the last good to 8%. The cores are frozen, so their polarisation is left out. The atoms described are any H, any hydroxyl's O, the nearest metal to any H on metal and, where electrons are trapped, the nearby metal or pair of metals whose spheres gain most s electrons in r²SCAN. Beside an H, those must also match the metals that hold the electrons in our DFT code. If that leaves no O or no metal, the most changed one is added, which is that within 4 Å whose 1s level the defect moves most, up or down. In, Ga and Zn count as bonded to O within 2.65, 2.35 and 2.5 Å, and to H within 2.45, 2.2 and 2.25, and H to O within 1.3.", "film's_making": "The film is modelled by 7 cubic, periodic and stoichiometric cells of 168 atoms, with no surface and no hydrogen of their own. A learned potential cooled each from a melt, at 10 K/ps from 1,900 to 700 K, at no pressure. 1 more of this film's cells was dropped for beginning to crystallise. r²SCAN relaxed the cells to zero pressure, though a cube keeps a shear stress of about 1 GPa, and aged them: it put a vacancy (neutral, and +2) or a proton at each O, or a hydride beside each metal atom, relaxed, undid that and relaxed again, and kept any form that was over 0.04 eV lower with no O–O or metal–metal bond. A wider search can still find lower ones. A sputtered or ALD film isn't made so, and its structure may differ.", "known_errors": "Against PySCF's r²SCAN with all electrons in 11 small molecules, the gradients at In, Ga and Zn were on average 10 to 12% too small with the usual potentials, and 2 to 4% with semicore ones, which free the next s and p shells. With either they were about 4% too small at O, and 3% too large at H. In four cells of amorphous InGaZnO₄, semicore potentials raised In's by 10%, Ga's by 9% and Zn's by 4%. No value here is corrected for that. In five defects' cells with the usual potentials, a cutoff of 600 eV or four k-points moved an element's in r²SCAN by under 1% on average. No larger cell was tried, and no second code has repeated a film.", "lab_check": "Against seven measured couplings of Zn, Ga and O in crystalline oxides and hydroxides, r²SCAN's median miss was 20%, which misses our bar of 15%, LAK's 20% and HSE06's 18%. r²SCAN's were 20 to 26% too small at three Ga, 43% at the one Zn, and up to 17% too large at three O. With semicore potentials, which we tried afterwards, its median miss was 18%. We found none at In or H, or in a film.", "series": "Quadrupole couplings: added H atoms in amorphous In–Ga–Zn oxide (In:Ga:Zn = 3:1:2)", "cell": {"name": "cell 3, site 132", "atoms_with_no_defect": "In36 Ga12 Zn24 O96", "side_Å": 13.04, "film's_density_g/cm³": 6.19}, "charge": "−1", "hydrogen_is": "H on metal", "atoms_within_4_Å_of_the_defect_or_described_below,_by_their_numbers_in_this_cell,_xyz_in_Å": "H 168: 0.00 0.00 0.00; Ga 37: 0.25 1.53 -0.06; Zn 62: -1.74 -0.59 -1.08; O 160: -0.71 0.39 -2.45; O 111: -1.44 -2.23 0.11; O 129: 0.86 1.91 1.67; O 132: -2.75 0.74 0.02; O 92: 1.80 1.98 -1.02; O 151: 2.62 -0.67 1.13; O 167: 1.29 -2.19 -1.59; In 20: 2.87 -0.38 -0.96; O 126: -0.70 3.07 -0.28; Zn 71: 0.43 -1.10 -3.01; In 31: 1.35 0.29 2.97; O 118: 0.56 -1.66 2.78; Zn 56: -1.16 -2.31 2.04; Zn 55: 0.02 -3.31 -0.63; Zn 52: -2.28 2.47 1.02; Zn 50: 1.99 -2.46 1.60; Zn 61: 1.04 1.76 -2.90; O 144: 2.10 0.09 -2.89; Zn 60: 2.86 2.21 1.09; O 107: -2.46 -1.10 2.87", "about_this_form": ["This form came from a search for H on metal, which usually isn't the lowest at this charge: in r²SCAN a hydroxyl beside a metal–metal bond is often lower.", "The film doesn't go back once this defect is undone, so its changes include a lasting rearrangement."], "nuclei": [{"nucleus": "²H of atom 168", "is": "an H on metal", "neighbours_(and_how_many_O_each_metal_has)": "Ga at 1.56 Å (3 O), Zn at 2.13 Å (4 O); nearest O at 2.59 and 2.66 Å", "C_Q_MHz": {"r²SCAN": 0.072, "LAK": 0.075, "HSE06": 0.072}, "η": {"r²SCAN": 0.15, "LAK": 0.15, "HSE06": 0.16}}, {"nucleus": "¹⁷O of atom 160", "is": "the most changed O within 4 Å", "neighbours_(and_how_many_O_each_metal_has)": "Zn at 1.96 Å (4 O), Zn at 1.97 Å (4 O), In at 2.21 Å (6 O), Zn at 2.27 Å (5 O)", "from_the_defect_Å": 2.59, "in_the_perfect_film": "Ga at 1.84 Å (4 O), Zn at 1.96 Å (4 O), Zn at 2.02 Å (4 O)", "moved_from_there_Å": 0.78, "in_the_perfect_film_in_r²SCAN": {"C_Q_MHz": -4.44, "η": 0.8}, "C_Q_MHz": {"r²SCAN": -2.75, "LAK": -2.62, "HSE06": -2.82}, "η": {"r²SCAN": 0.83, "LAK": 0.83, "HSE06": 0.81}}, {"nucleus": "⁷¹Ga of atom 37", "is": "the nearest metal to an H on metal", "neighbours": "O at 1.82, 1.87 and 1.88 Å; H at 1.56 Å; nearest metal Zn at 2.91 Å", "from_the_defect_Å": 1.56, "in_the_perfect_film": "O at 1.84, 1.85, 1.87 and 1.91 Å; nearest metal Zn at 2.79 Å", "moved_from_there_Å": 0.54, "in_the_perfect_film_in_r²SCAN": {"C_Q_MHz": -14.5, "η": 0.94}, "C_Q_MHz": {"r²SCAN": -27.7, "LAK": -27.8, "HSE06": -28.7}, "η": {"r²SCAN": 0.06, "LAK": 0.06, "HSE06": 0.05}}], "other_atoms_within_4_Å": {"columns": "the atom (and its neighbours), its distance from the defect in Å, C_Q in MHz in the perfect film in r²SCAN, the same here in r²SCAN, LAK and HSE06, and η here in r²SCAN", "rows": ["Zn 62 (4 O and 1 H, was 4 O) 2.13 19.2 21.5 22.0 21.7 0.52", "O 111 (Zn4) 2.66 0.65 -0.95 -0.91 -0.96 0.70", "O 129 (In2GaZn, was InGaZn2) 2.68 -3.81 2.03 1.85 2.19 0.37", "O 132 (In2Zn2) 2.85 -2.13 -2.13 -2.04 -2.09 0.85", "O 92 (In2GaZn2, was In2GaZn) 2.86 -1.26 -3.70 -3.57 -3.82 0.57", "O 151 (In3Zn, was In2Zn) 2.93 3.38 -2.73 -2.59 -2.86 0.79", "O 167 (In2Zn2, was InZn2) 3.00 2.61 1.51 1.42 1.62 0.31", "In 20 (6 O) 3.05 185 269 265 283 0.74", "O 126 (InGaZn, was In2Ga) 3.16 5.13 -3.94 -3.77 -4.12 0.30", "Zn 71 (4 O) 3.24 19.6 25.1 25.6 25.4 0.26", "In 31 (6 O, was 5 O) 3.27 -148 -165 -165 -174 0.72", "O 118 (InZn3) 3.29 -1.64 -1.39 -1.25 -1.56 0.45", "Zn 56 (4 O) 3.30 -8.2 -7.3 -7.5 -7.6 0.89", "Zn 55 (4 O) 3.37 10.8 13.1 13.3 13.5 0.27", "Zn 52 (5 O) 3.52 -27.5 -23.3 -23.9 -24.1 0.79", "Zn 50 (4 O) 3.55 32.9 35.0 35.6 35.3 0.28", "Zn 61 (5 O, was 4 O) 3.55 31.2 18.3 18.7 18.4 0.91", "O 144 (In2Zn2) 3.57 -2.80 2.64 2.43 2.83 0.83", "Zn 60 (5 O, was 4 O) 3.78 41.4 23.5 24.0 23.8 0.67", "O 107 (In2Zn2) 3.94 0.77 0.77 0.72 0.79 0.61"]}, "run_times": ["r²SCAN ground state, with core levels and field gradients, in VASP, 2 runs (168 to 169 atoms): 510 to 530 s each on 16 vCPUs (AMD EPYC, Intel Xeon).", "LAK ground state, with core levels and field gradients, in VASP (169 atoms): 770 s on 16 vCPUs (AMD EPYC).", "HSE06 ground state, with core levels and field gradients, in VASP (169 atoms): 3,153 s on 16 vCPUs (Intel Xeon)."]}